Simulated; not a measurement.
{"formula": "Bi2TeSe2", "space_group": "R-3m", "property": "point defect", "of": {"defect": "F on Se's site"}, "method": {"name": "HSE06 supercell at one k-point, with the atoms held where r²SCAN+rVV10 left them after a search in PBEsol, and corrected for its size", "program": "VASP 6.6.1, with our DFT code for the band gap and the permittivities, and pydefect 0.10.1 for the correction", "known_error": "Twenty donors' levels were 0.13 eV from measured ones on average, but the eight deeper than 0.1 eV were 0.3 off and the worst 1.2."}, "notes": ["Charges from +1 to −1 were calculated, in a supercell of 50 atoms whose images lie 11.2 Å apart. There, at one mean-value k-point, away from Γ, VASP relaxed nine defect structures with PBEsol, and then, with r²SCAN+rVV10, the best at each charge that the defect held. A relaxation stops, often at its first step in the second functional, once it is predicted to gain under 4 meV more in the first or 8 meV in the second, and that gain is counted. One that runs out of steps may have up to 50 meV left. The size correction (after Kumagai and Oba) uses a static permittivity of 16 to 104 by axis.", "Only the nearest neighbours are listed, so longer bonds may be left out.", "The remaining notes are on the crystal's structure and ground state.", "The ground state's two gaps alone don't show whether spin–orbit coupling has inverted the bands.", "Without spin–orbit coupling, the gap in r²SCAN+rVV10 of a compound of Pb, Bi or Po can be far wider than the real one, as it is in PbTe and Bi₂Te₃.", "With spin–orbit coupling a gap in r²SCAN+rVV10 is usually too narrow, unless the bands are inverted, so it needn't be nearer the real one than the gap without."], "caution": "Some of these results are doubtful; see the notes after them.", "values": {"host_band_gap_eV": 1.19, "stable_charges": [1, -1], "further_charges_may_be_stable": true, "transition_levels": [{"charges": "+1/-1", "above_valence_band_eV": 1.16, "below_conduction_band_eV": 0.03}]}, "structure": {"cell": {"a": 4.236, "c": 29.873}, "sites": [["Bi", "6c", 0, 0, 0.4043], ["Te", "3a", 0, 0, 0], ["Se", "6c", 0, 0, 0.2122]], "relaxed_in": "r²SCAN+rVV10", "starting_structure": "a calculated one from the Materials Project"}, "ground_state": {"method": "r²SCAN+rVV10", "program": "our DFT code", "energy_above_hull_meV_per_atom": 41, "magnetic_order": "none"}, "notes_on_the_results": {"notes": ["VASP then ran HSE06 on three of the defect's structures and on the perfect cell, with the atoms held. Those are the states that were stable in r²SCAN or might become so, and the hybrid hasn't tested any other charge. The valence-band top is the perfect cell's highest level, moved by r²SCAN's step from its k-point to the true top, and the gap of 1.2 eV is HSE06's by our DFT code. These values leave out spin–orbit coupling, which narrows the ground state's gap by 0.92 eV.", "As the Fermi level rises through the gap, the defect's charge goes from +1 to −1. (+1/−1) lies 1.16 eV above the valence-band top and 0.03 eV below the conduction-band bottom. It takes more than one electron at once, but there the charge 0 lies 0.03 eV higher by a hydrogen-like estimate, so near that a negative U isn't shown.", "Counting from the valence-band top, the study from r²SCAN+rVV10's energies, in the same gap, has (+1/−1) at 1.10 eV.", "At a charge of +1, it has 3 Bi at 2.50 to 2.60 Å, where Se had 3 Bi at 2.87 Å, and lies 0.9 Å off the site. At a charge of −1, it has 2 Bi at 2.25 to 2.42 Å, where Se had 3 Bi at 2.87 Å, and lies 1.1 Å off the site.", "At a charge of −1 each of the search's usual starting structures that settled in PBEsol left the extra electrons in its conduction band, which lies too low, or just below it, in an orbital that reaches far from the defect. In the perfect supercell, the best of nine other k-points puts the lowest empty level 0.13 eV higher than the usual one does. So four distorted starting structures were relaxed again at that k-point, whose total energies can't be set against the usual one's. The lowest structure that kept those electrons localised was relaxed in r²SCAN+rVV10 at the usual k-point, and kept them there too. Their orbital's largest share, 26%, is on one Bi. In that structure two Bi have closed up from 4.24 to 3.34 Å apart, and have 21% and 26% of the orbital.", "The level (+1/−1) lies so near the conduction-band bottom that the charge −1 may not be stable.", "The remaining notes are on the crystal's structure and ground state.", "Another structure of this formula, one from the Materials Project in space group R3m, lies 40 meV per atom below the crystal."]}, "run_times": {"this_property": ["Our DFT code, r²SCAN single point, 2 runs (5 atoms): 6 s (81 k-points) and 6 s (338 k-points) on 4 vCPUs (Intel Xeon).", "Our DFT code, r²SCAN single point with band energies, 4 runs (5 atoms): from 5 s (121 k-points, bands at 4 k-points) to 8 s (81 k-points, bands at 59 k-points) on 4 vCPUs, summing to 26 s.", "Our DFT code, HSE06 single point with band energies (5 atoms, 100 k-points, bands at 7 k-points): 65 s on 16 vCPUs (AMD EPYC).", "Our DFT code, r²SCAN DFPT Γ-point phonons, permittivity and Born charges with their ground state (5 atoms, 200 k-points, 1,350-point k-mesh for the density and further k-points of its own for the field's response): 44 s on 16 vCPUs (AMD EPYC).", "pydefect, finite-size charge corrections, 12 runs: 2 to 5 s each on 4 vCPUs, summing to 31 s.", "Its runs, timed or not, include those on the perfect crystal, and the semilocal search for the defect's structures."]}}